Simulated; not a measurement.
{"formula": "La2MgZnS5", "space_group": "Cmc2_1", "property": "relaxed structure and formation energy", "method": {"name": "r²SCAN", "program": "dft", "known_error": "On compounds other than oxides and halides in our tests, it missed measured formation enthalpies by 0.06 eV per atom and volumes by 1.6% on average. Its competing phases and elements may have used one too. Put on one zero, their energies agreed within 0.13 meV per atom in nine of ten, but about one magnetic run in fifty ended in another state."}, "notes": ["A learned potential took the relaxation's first steps, and DFT finished it. No distortion of lower symmetry was looked for, except any that an order of spins or orbitals brings, so the crystal may be unstable against one.", "The hull is built from a list of measured and predicted phases of these elements, in the same method. Most of those were relaxed by a learned potential and then loosely by DFT, which in a few left the potential's cell as it was.", "A label such as La1 counts that element's sites, in the structure's order.", "Our list of phases has no other structure of this formula, so none was compared.", "The gap in r²SCAN is typically 20 to 30% too narrow, by our tests."], "values": {"formation_energy_eV_per_atom": -1.974, "energy_above_hull_meV_per_atom": 15, "cohesive_energy_eV_per_atom": 4.84, "band_gap_eV": 1.57, "gap_is_direct": false, "least_direct_gap_eV": 1.79, "density_g_per_cm3": 4.53, "volume_Å3_per_atom": 21.49, "magnetic_order": "none", "dimensions_of_bonding": 3, "is_polar": true, "nearest_neighbours_Å": {"Zn–S": 2.3, "Mg–S": 2.52, "La–S": 2.9}, "neighbours": {"La1 and La2": "8 S at 2.90 to 3.22 Å", "Mg": "6 S at 2.52 to 2.67 Å [MgS₆ octahedron, angles 83 to 97°]", "Zn": "4 S (3 at 2.30 and 1 at 2.48 Å) [ZnS₄, with angles of 89, 105, 116 and 119°]", "S1": "2 Zn at 2.30 Å (119° apart), 1 Mg at 2.65 Å and 2 La at 3.17 and 3.22 Å", "S2": "2 Mg at 2.64 Å and 3 La (2 at 2.90 and 1 at 2.93 Å)", "S3": "1 Zn at 2.48 Å, 2 Mg at 2.67 Å and 3 La (2 at 3.07 and 1 at 3.09 Å)", "S4": "1 Mg at 2.52 Å and 4 La (2 at 2.99 and 2 at 3.04 Å)", "S5": "1 Zn at 2.30 Å and 4 La (2 at 2.96 and 2 at 2.99 Å)"}, "shortest_distances_of_other_pairs_Å": {"Mg–Zn": 3.26, "La–Mg": 3.6, "La–Zn": 3.82, "La–La": 3.96, "Mg–Mg": 3.96, "Zn–Zn": 3.96}, "lowest_mixture_of_other_formulas": [{"formula": "La2S3", "space_group": "Pnma", "share_of_atoms": 0.556, "formation_energy_eV_per_atom": -2.517, "structure_is_from": "the Materials Project"}, {"formula": "MgS", "space_group": "Fm-3m", "share_of_atoms": 0.222, "formation_energy_eV_per_atom": -1.677, "structure_is_from": "the Materials Project"}, {"formula": "ZnS", "space_group": "F-43m", "share_of_atoms": 0.222, "formation_energy_eV_per_atom": -0.982, "structure_is_from": "the Materials Project"}], "energy_above_that_mixture_meV_per_atom": 15}, "structure": {"cell": {"a": 3.962, "b": 16.786, "c": 11.634}, "sites": [["La", "4a", 0, 0.1153, 0], ["La", "4a", 0, 0.1325, 0.3841], ["Mg", "4a", 0, 0.2045, 0.6759], ["Zn", "4a", 0, 0.4448, 0.2333], ["S", "4a", 0, 0.0493, 0.6332], ["S", "4a", 0, 0.2888, 0.0263], ["S", "4a", 0, 0.3123, 0.3279], ["S", "4a", 0, 0.3547, 0.687], ["S", "4a", 0, 0.4968, 0.9119]], "relaxed_in": "r²SCAN", "before_relaxation": {"source": "a calculated one from the Alexandria database", "space_group": "Cmc2_1", "cell": {"a": 3.969, "b": 16.804, "c": 11.643}, "sites": [["La", "4a", 0, 0.1153, 0], ["La", "4a", 0, 0.1326, 0.3844], ["Mg", "4a", 0, 0.2049, 0.6762], ["Zn", "4a", 0, 0.4452, 0.2327], ["S", "4a", 0, 0.0494, 0.6303], ["S", "4a", 0, 0.2886, 0.0258], ["S", "4a", 0, 0.312, 0.3294], ["S", "4a", 0, 0.3553, 0.6873], ["S", "4a", 0, 0.4967, 0.9127]]}}, "notes_on_the_results": {"notes": ["Through its 8 S, La1 shares faces with 3 La, edges with 3 La, 3 Mg and 2 Zn, and corners with 4 La, 3 Mg and 2 Zn. Through its 8 S, La2 shares faces with 3 La and 1 Mg, edges with 3 La and 2 Mg, and corners with 4 La, 2 Mg and 5 Zn. Through its 6 S, Mg shares a face with 1 La, edges with 5 La, 2 Mg and 2 Zn, and corners with 5 La. Through its 4 S, Zn shares edges with 2 La and 2 Mg, and corners with 7 La and 2 Zn (Zn–S–Zn 119°).", "The formation energy is relative to double hcp La, hcp Mg, hcp Zn and orthorhombic S₈.", "No moments survive from a start with parallel spins.", "The band gap is indirect, from Γ to the zone-boundary point k = (0, 1, 0). The least direct gap lies at a point near k = (0, 0.63, 0). Here k is in the reciprocal axes of the conventional cell."]}, "run_times": {"relaxation_and_ground_state": ["The learned potential PET-MAD, first guess at the structure, which DFT may not use (18 atoms): 14 s on 4 vCPUs (Intel Xeon).", "r²SCAN single point, 2 runs (18 atoms): 31 s (24 k-points, spin-polarised) and 44 s (120 k-points) on 4 vCPUs (AMD EPYC).", "r²SCAN relaxation (18 atoms, 24 k-points, 6 steps): 43 s on 4 vCPUs (AMD EPYC).", "r²SCAN single point with band energies (18 atoms, 24 k-points, bands at 48 k-points): 19 s on 16 vCPUs (AMD EPYC).", "r²SCAN single point with band energies (18 atoms, 24 k-points, bands at 16 k-points): 30 s on 4 vCPUs (AMD EPYC).", "Together these used 16 vCPU-minutes."]}}